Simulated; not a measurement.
{"formula": "K2LiIrF6", "space_group": "Fm-3m", "property": "orbital make-up of the electronic states", "method": {"name": "r²SCAN, with Löwdin's projections of the states", "program": "our DFT code", "known_error": "In our tests on 61 crystals, our DFT code and VASP agreed within 0.05 eV on a centre and 1 point on a share nine times in ten, but another choice of orbitals often changes a share by 10 to 60% of itself, and typically moves a centre by 0.1 eV, or by 0.3 for an early metal's d and 0.7 for a metal's p."}, "notes": ["Our DFT code projects the states on free atoms' orbitals, made orthogonal by Löwdin's method, and our own script averages over energy, so counts and shares are approximate.", "A shell's centre is the mean energy of the middle 80% of its filled states, over all its element's atoms, and its marks are the means around their 10% and 90% points. Its count includes its share of the bonds, so a formally empty shell has one too.", "What a shell has below the lowest energy that is counted, as in the 2s bands of N, O and F, is left out, so its count can be short.", "Energies are from the valence-band top, and states are counted down to −12 eV, or −17 for K 3p. A shell may have gaps between its marks, so its centre is a mean and needn't be a level. Weight in a distant band can pull a mark far out, and the centre too.", "The shares of the highest filled and the lowest empty state are means over any states that are degenerate with them. Those within 0.3 eV can differ, since a flatter band nearby can outweigh that state.", "The rest of the states lies in shells that aren't named, such as most elements' outer s, or in no orbital, as between the atoms. Most metals' empty p shells aren't projected on, so their neighbours' counts and shares take in part of that weight.", "These states are calculated without spin–orbit coupling, which would split Ir 5d.", "The remaining notes are on the crystal's structure and ground state.", "In our tests on compounds of Rh, Ir, Pd, Pt or Au with oxygen or a halogen, the gap in r²SCAN was typically 30 to 50% narrower than HSE06's, which may itself be too wide.", "With spin–orbit coupling a gap in r²SCAN is usually too narrow, so it needn't be nearer the real one than the gap without."], "structure": {"cell": {"a": 8.062}, "sites": [["K", "8c", 0.25, 0.25, 0.25], ["Li", "4a", 0, 0, 0], ["Ir", "4b", 0.5, 0.5, 0.5], ["F", "24e", 0.2503, 0, 0]], "relaxed_in": "r²SCAN", "starting_structure": "a calculated one from the Materials Project"}, "values": {"filled_shells": {"K 3p": {"electrons_per_atom": 6.0, "centre_eV": -12.62, "lower_mark_eV": -12.7, "upper_mark_eV": -12.5}, "Ir 5d": {"electrons_per_atom": 7.0, "centre_eV": -1.91, "lower_mark_eV": -6.6, "upper_mark_eV": -0.1}, "F 2p": {"electrons_per_atom": 5.7, "centre_eV": -4.9, "lower_mark_eV": -6.6, "upper_mark_eV": -3.5}}, "shares_within_0.3_eV_of_the_valence_band_top_percent": {"Ir 5d": 76, "F 2p": 23, "the rest": 1}, "shares_within_0.3_eV_of_the_conduction_band_bottom_percent": {"Ir 5d": 69, "F 2p": 24, "the rest": 7}, "shares_of_the_highest_filled_state_percent": {"Ir 5d": 73, "F 2p": 26}, "shares_of_the_lowest_empty_state_percent": {"Ir 5d": 70, "F 2p": 20, "the rest": 10}}, "ground_state": {"method": "r²SCAN", "program": "our DFT code", "energy_above_hull_meV_per_atom": 0, "magnetic_order": "none"}, "notes_on_the_results": {"notes": ["The highest energy at which K 3p holds most of the states is −12.51 eV, and the next band begins 5.15 eV above that."]}, "run_times": {"this_property": ["Our DFT code, r²SCAN single point with density of states (10 atoms, 6×6×6 k-mesh, 12×12×12 k-mesh for the density of states): 5 s on 16 vCPUs (AMD EPYC)."]}}